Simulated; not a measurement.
{"formula": "CsDyZnTe3", "space_group": "Cmcm", "property": "electric field gradients and quadrupole couplings", "method": {"name": "r²SCAN+rVV10", "program": "our DFT code", "known_error": "In our tests on 74 crystals, 83 quadrupole couplings of various elements lay typically 10% from the measured ones, and within 25% four times in five, though small ones can be far off."}, "notes": ["The gradients are for atoms at rest. Vzz is the tensor's principal value of largest size. A coupling is the size of eQVzz/h, for the isotope's tabulated quadrupole moment Q (Stone, IAEA, INDC(NDS)-0833, 2021). A site's number counts its element's sites in the structure's order.", "Spin–orbit coupling is left out, which can move the gradients at and beside Te. In our tests it moved some heavy elements' by next to nothing, and Bi's in Bi₂Se₃ by over half.", "Any hyperfine field from the 4f moments of Dy is left out.", "The remaining notes are on the crystal's structure and ground state.", "Dy is calculated as trivalent, with its 4f electrons held in the core, so their moment and levels are left out. Its PAW file is pslibrary's, regenerated with an added f projector that was set by agreement with VASP.", "The gap in r²SCAN+rVV10 is typically 20 to 30% too narrow, by our tests.", "With spin–orbit coupling a gap in r²SCAN+rVV10 is usually too narrow, so it needn't be nearer the real one than the gap without.", "The ground state's values with spin–orbit coupling are our DFT code's without it, plus the changes that VASP finds in r²SCAN, since our DFT code can't add it with our PAW files that hold 4f electrons in the core."], "caution": "The crystal's structure or ground state is in some doubt; see the notes after the results.", "values": {"sites": {"Cs": {"Vzz_1e21_V_per_m2": 3.66, "asymmetry": 0.4, "isotope": "133Cs", "quadrupole_coupling_size_MHz": 0.303, "highest_NQR_line_MHz": 0.064}, "Dy": {"Vzz_1e21_V_per_m2": null}, "Zn": {"Vzz_1e21_V_per_m2": -2.69, "asymmetry": 0.54, "Vzz_axis": "along c", "isotope": "67Zn", "quadrupole_coupling_size_MHz": 7.94, "highest_NQR_line_MHz": 2.26}, "Te1": {"Vzz_1e21_V_per_m2": 16.2, "asymmetry": 0.64}, "Te2": {"Vzz_1e21_V_per_m2": 23.2, "asymmetry": 0.01}}}, "structure": {"cell": {"a": 4.376, "b": 16.74, "c": 11.604}, "sites": [["Cs", "4c", 0, 0.2556, 0.25], ["Dy", "4a", 0, 0, 0], ["Zn", "4c", 0, 0.5402, 0.25], ["Te", "4c", 0, 0.9419, 0.25], ["Te", "8f", 0, 0.377, 0.557]], "relaxed_in": "r²SCAN+rVV10", "starting_structure": "a measured one from the Crystallography Open Database"}, "ground_state": {"method": "r²SCAN+rVV10", "program": "our DFT code", "energy_above_hull_meV_per_atom": 0, "magnetic_order_without_4f_moments": "none"}, "notes_on_the_results": {"notes": ["In 10²¹ V/m², Vzz comes out as +5.59 (asymmetry 0.30) at Dy. That isn't given as a value, since the 4f electrons are frozen as a round shell, which leaves out their own gradient.", "The remaining notes are on the crystal's structure and ground state.", "The ground state's band edges weren't searched for again with spin–orbit coupling, so its gap with that may be too wide."]}, "run_times": {"this_property": ["Our DFT code, r²SCAN+rVV10 single point with electric field gradients (12 atoms, 120 k-points): 34 s on 4 vCPUs (AMD EPYC)."]}}